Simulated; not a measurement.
{"formula": "Rb3SBr", "space_group": "Pnma", "property": "effective masses", "method": {"name": "r²SCAN+rVV10 without spin–orbit coupling or phonons, as the bare bands' conductivity masses, averaged over each edge's carriers at 300 K", "program": "The DFT code and BoltzTraP2 26.3.1", "known_error": "We have no test on bands as narrow as its holes', whose masses depend strongly on the functional, and whose real carriers often hop as small polarons, while in our tests the electrons' masses of 12 semiconductors were 8% off HSE06's."}, "notes": ["A carrier's mass is the harmonic mean over directions.", "The distance to the next band is the least at one k-point, among the states within 0.1 eV of the edge.", "Values are capped at 50 mₑ. A heavier mass is only rough, and the interpolation's noise can make it far too light.", "The remaining notes are on the crystal's structure and ground state.", "The gap in r²SCAN+rVV10 is typically 20 to 30% too narrow, by our tests."], "values": {"electron_mass_mₑ": 0.39, "electron_masses_by_direction_mₑ": {"along b": 0.38, "along a": 0.38, "along c": 0.4}, "electron_density_of_states_mass_mₑ": 0.38, "effective_density_of_conduction_states_at_300_K_per_cm3": 5.9e+18, "conduction_bottom_at": "Γ", "distance_to_the_next_conduction_band_eV": 0.39, "hole_mass_mₑ": 8.4, "hole_masses_by_direction_mₑ": {"along b": 3.3, "along a": 19, "along c": "over 50"}, "hole_density_of_states_mass_mₑ": 9.7, "effective_density_of_valence_states_at_300_K_per_cm3": 7.6e+20, "valence_top_at": "Γ", "distance_to_the_next_valence_band_eV": 0.0}, "structure": {"cell": {"a": 8.46, "b": 4.965, "c": 18.077}, "sites": [["Rb", "4c", 0.0124, 0.25, 0.0952], ["Rb", "4c", 0.1375, 0.25, 0.712], ["Rb", "4c", 0.3667, 0.25, 0.952], ["S", "4c", 0.2655, 0.25, 0.5497], ["Br", "4c", 0.1508, 0.25, 0.2985]], "relaxed_in": "r²SCAN+rVV10", "starting_structure": "a calculated one from the Alexandria database"}, "ground_state": {"method": "r²SCAN+rVV10", "program": "dft", "energy_above_hull_meV_per_atom": 34, "magnetic_order": "none"}, "notes_on_the_results": {"notes": ["Holes, whose edge lies at Γ: 3.28 mₑ along b, 19.2 along a and 1600 along c, with a harmonic mean of 8.39. Their density-of-states mass, with all bands and valleys, is 9.74 mₑ. Two bands meet at the edge, to within 5 meV."]}, "run_times": {"this_property": ["r²SCAN+rVV10 single point with band energies, 6 runs (20 atoms, 12 k-points): from 12 s (bands at 24 k-points) to 68 s (bands at 320 k-points) on 16 vCPUs (Intel Xeon), summing to 4.4 min.", "BoltzTraP2, band interpolation and Boltzmann transport (20 atoms, 14 bands, 289 irreducible k-points): 7 s on 4 vCPUs (AMD EPYC).", "Together these used 71 vCPU-minutes."]}}